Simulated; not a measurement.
{"material": "YTe", "space_group": "Fm-3m (225)", "method": "Plane-wave PAW DFT in our DFT code, on a perfect, fully ordered crystal, which may really be disordered, or stable only at another pressure or temperature. The main method, r²SCAN, relaxed it at 0 K within its space group, and searched its primitive cell for a lower electronic or magnetic state. Its Fermi surface is in r²SCAN, PBEsol, LAK (the meta-GGA of Lebeda, Aschebrock and Kümmel), HSE06 and r²SCAN with spin–orbit coupling, all from that structure and any moments, with no further search. Spin–orbit coupling is left out unless it's named. The interpolated bands were cut into sheets at a row of energies, for a thermal mean at 295 K, and Chambers's formula was summed over the electrons' semiclassical orbits on them, without magnetic breakdown. Except in any section on phonons, the scattering isn't calculated. Every state is assumed to have either the same mean free path λ or the same relaxation time, whose size then cancels from the weak-field Hall coefficient.", "definitions": "The Hall tensor R is that of E = (R B) × J, and is negative for electrons. Its mean is a third of its trace. The Hall density is 1/|eR|, from that mean, and counts the carriers only for a single round pocket. ρλ is the resistivity times an equal path, and its mean is that of the mean conductivity. The Hall mobility is the size of the mean R over the mean resistivity, so in an anisotropic metal it mixes directions. It's left out where the anisotropy is extreme, or puts it above the mobility for every choice of axes. The ballistic conductance is per area of the named plane. x lies along a, y in the plane of a and b, and z at right angles to both.", "tests": "Our tests, as shares of a Hall tensor's largest component (or of 0.5e-10 m³/C, if that is more), for assumed scattering: in the main method, finer meshes and sheets moved about 4,000 metals' tensors at 0 K by a median 0.3%, about one in 100 by over 10%, and the worst by 56%. Our own sum over the triangles stands in for the orbits where the usual sheets failed, where ρλ differs over tenfold between directions, or where the tensors at 0 and 295 K lie very far apart. In PBEsol, VASP with BoltzTraP2 repeated 131 cells of up to 8 atoms within a median 2.5% for equal paths and 5% for equal times, though a tenth were over about 20% off, and the worst 73%. The finer settings moved the mean transverse magnetoresistance at 100 T nm by a median 0.3% of itself and up to 20%, where it's over 0.001%. HSE06's k-mesh is twice as coarse as the others', and neither it nor the phonons' meshes were tested.", "lab_check": "Our Hall coefficients missed their lab check, which was fixed beforehand for equal paths. In 15 nonmagnetic compounds at room temperature, two of them silicides and none an aluminide, the main method's differed from the measured ones by a median 59%, with one sign wrong, and 5 of 14 elements' signs were wrong too. For equal times the compounds' differed by 57%, with no sign wrong. With the phonons' own scattering they differed by 39%, with no sign wrong, in the 14 that gave a value. Most of the measurements are of films or were read off figures, and three doubtful ones were left out. Other studies of three of our worst misses, which we looked for only afterwards, differ from those used by up to tenfold and lie nearer to ours, so these figures may overstate our errors up to twofold.", "series": ["The Te–Y system: Hall coefficients", "Crystals in Fm-3m with 1 Te and 1 X in the primitive cell: Hall coefficients", "Crystals in Fm-3m with 1 Y and 1 X in the primitive cell: Hall coefficients"], "doubts": ["Dispersion may matter to its structure, and was left out, so any weakly bound layers or chains may lie too far apart.", "Some of these results are doubtful; see the notes after them."], "with_the_phonons'_scattering": {"method": "The linearised Boltzmann equation was solved at 295 K, at each functional's own 0 K lattice and without spin–orbit coupling, with harmonic phonons and their couplings from density-functional perturbation theory. It leaves out thermal expansion, anharmonicity, defects and all other scattering. The mean free path is ρλ over the resistivity, averaged over three axes.", "no_result": {"r²SCAN": "Its harmonic phonons have imaginary modes, of up to 2.1i meV, beside which the scattering has no converged value.", "PBEsol": "Its harmonic phonons have imaginary modes, of up to 2.7i meV, beside which the scattering has no converged value.", "RPBE": "Its harmonic phonons have imaginary modes, of up to 4.2i meV, beside which the scattering has no converged value."}}, "Hall_coefficient_at_295_K_for_assumed_scattering_1e-10_m3_C": {"r²SCAN": {"equal_mean_free_paths": -2.92, "equal_relaxation_times": -2.85}, "PBEsol": {"equal_mean_free_paths": -2.91, "equal_relaxation_times": -2.79}, "LAK": {"equal_mean_free_paths": -2.9, "equal_relaxation_times": -2.86}, "HSE06": {"equal_mean_free_paths": -2.92, "equal_relaxation_times": -2.81}, "r²SCAN with spin–orbit coupling": {"equal_mean_free_paths": -2.88, "equal_relaxation_times": -2.84}}, "its_mean_for_equal_paths": {"sign": "All 5 methods with a value have it negative, though they share that assumption.", "range_across_methods_1e-10_m3_C": 0.04, "as_percent_of_their_mean_size": 1.4}, "from_that_mean": {"r²SCAN": {"sign": "as of electrons", "Hall_density_1e22_per_cm3": 2.13, "Hall_density_per_atom": 0.625, "Hall_mobility_for_each_nm_of_path_cm2_V_s": 2.41}, "PBEsol": {"sign": "as of electrons", "Hall_density_1e22_per_cm3": 2.15, "Hall_density_per_atom": 0.629, "Hall_mobility_for_each_nm_of_path_cm2_V_s": 2.4}, "LAK": {"sign": "as of electrons", "Hall_density_1e22_per_cm3": 2.15, "Hall_density_per_atom": 0.63, "Hall_mobility_for_each_nm_of_path_cm2_V_s": 2.39}, "HSE06": {"sign": "as of electrons", "Hall_density_1e22_per_cm3": 2.13, "Hall_density_per_atom": 0.626, "Hall_mobility_for_each_nm_of_path_cm2_V_s": 2.42}, "r²SCAN with spin–orbit coupling": {"sign": "as of electrons", "Hall_density_1e22_per_cm3": 2.17, "Hall_density_per_atom": 0.636, "Hall_mobility_for_each_nm_of_path_cm2_V_s": 2.35}}, "by_band_in_r²SCAN_for_equal_paths": {"about": "The bands near the Fermi level, upwards in energy, but for those with next to no part. Two that a screw axis sticks together on a face of the zone count as one.", "bands": [{"percent_of_the_conductivity": 90.3, "part_of_the_mean_Hall_coefficient_1e-10_m3_C": -1.94}, {"percent_of_the_conductivity": 6.2, "part_of_the_mean_Hall_coefficient_1e-10_m3_C": -0.59}, {"percent_of_the_conductivity": 3.5, "part_of_the_mean_Hall_coefficient_1e-10_m3_C": -0.398}]}, "magnetoresistance": {"about": "The rise of the resistivity in a field, in % and to no finer than 0.001, for equal paths. It depends only on the field times the path. A mean is over fields and currents along x, y and z. These values have no lab check.", "transverse_mean": {"r²SCAN": {"100 T nm": 0.89, "1000 T nm": 14.0}, "PBEsol": {"100 T nm": 0.87, "1000 T nm": 14.0}, "LAK": {"100 T nm": 0.89, "1000 T nm": 14.0}, "HSE06": {"100 T nm": 0.87, "1000 T nm": 14.0}, "r²SCAN with spin–orbit coupling": {"100 T nm": 0.75, "1000 T nm": 14.0}}, "longitudinal_mean": {"r²SCAN": {"100 T nm": 0.57, "1000 T nm": 3.9}, "PBEsol": {"100 T nm": 0.5, "1000 T nm": 3.2}, "LAK": {"100 T nm": 0.59, "1000 T nm": 4.0}, "HSE06": {"100 T nm": 0.49, "1000 T nm": 3.3}, "r²SCAN with spin–orbit coupling": {"100 T nm": 0.35, "1000 T nm": 2.9}}}, "Fermi_surface": {"r²SCAN": {"rho_lambda_1e-16_ohm_m2": 12.1, "mean_speed_1e5_m_s": 8.36, "ballistic_conductance_1e15_S_m2": {"(001)": 0.562, "(110)": 0.627, "(111)": 0.656}}, "PBEsol": {"rho_lambda_1e-16_ohm_m2": 12.1, "mean_speed_1e5_m_s": 7.92, "ballistic_conductance_1e15_S_m2": {"(001)": 0.555, "(110)": 0.627, "(111)": 0.658}}, "LAK": {"rho_lambda_1e-16_ohm_m2": 12.1, "mean_speed_1e5_m_s": 8.41, "ballistic_conductance_1e15_S_m2": {"(001)": 0.562, "(110)": 0.624, "(111)": 0.654}}, "HSE06": {"rho_lambda_1e-16_ohm_m2": 12.1, "mean_speed_1e5_m_s": 9.31, "ballistic_conductance_1e15_S_m2": {"(001)": 0.562, "(110)": 0.629, "(111)": 0.657}}, "r²SCAN with spin–orbit coupling": {"rho_lambda_1e-16_ohm_m2": 12.2, "mean_speed_1e5_m_s": 8.34, "ballistic_conductance_1e15_S_m2": {"(001)": 0.554, "(110)": 0.621, "(111)": 0.652}}}, "at_0_K": {"Hall_coefficient_1e-10_m3_C": {"r²SCAN": {"equal_mean_free_paths": -2.93, "equal_relaxation_times": -2.86}}, "largest_change_of_a_component_with_finer_meshes_and_sheets_in_r²SCAN": {"equal_mean_free_paths": {"1e-10_m3_C": 0.004, "percent_of_the_largest_component": 0.1}, "equal_relaxation_times": {"1e-10_m3_C": 0.004, "percent_of_the_largest_component": 0.1}}}, "copper_calculated_likewise": {"Hall_coefficient_at_295_K_1e-10_m3_C": {"with_the_phonons'_scattering": {"r²SCAN": -0.399, "PBEsol": -0.389, "RPBE": -0.477}, "equal_mean_free_paths": {"r²SCAN": -0.357, "PBEsol": -0.358, "LAK": -0.35, "HSE06": -0.375}, "equal_relaxation_times": {"r²SCAN": -0.452, "PBEsol": -0.453, "LAK": -0.444, "HSE06": -0.472}}, "transverse_magnetoresistance_at_100_T_nm_percent": {"r²SCAN": 0.027, "PBEsol": 0.027, "LAK": 0.027, "HSE06": 0.028}}, "structure_in_r²SCAN": {"conventional_cell": {"lengths_A": [6.1661, 6.1661, 6.1661], "angles_deg": [90.0, 90.0, 90.0]}, "primitive_vectors_A": [[0.0, 3.0831, 3.0831], [3.0831, 0.0, 3.0831], [3.0831, 3.0831, 0.0]], "fractional_sites": [["Y", 0.0, 0.0, 0.0], ["Te", 0.5, 0.5, 0.5]]}, "notes_on_the_results": {"doubts": ["Its lattice has imaginary harmonic phonons at 295 K in r²SCAN, PBEsol and RPBE, of up to 4.2i meV. Whether the real crystal keeps this structure wasn't calculated. In r²SCAN, PBEsol and RPBE the program warned that its phonons hadn't converged with their meshes."]}, "run_times": ["r²SCAN relaxation of the crystal, with a search for lower electronic states, in our DFT code (2 atoms): 16 s on 32 vCPUs (AMD EPYC).", "r²SCAN Fermi sheets at 295 K, with their orbits in a magnetic field, in our DFT code (2 atoms): 235 s on 16 vCPUs (AMD EPYC 9755).", "r²SCAN Fermi sheets at 0 K, with their orbits in a magnetic field, in our DFT code, 2 runs (2 atoms): 13 to 17 s each on 16 vCPUs (AMD EPYC, AMD EPYC 9755).", "PBEsol Fermi sheets at 295 K, with their orbits in a magnetic field, in our DFT code (2 atoms): 86 s on 16 vCPUs (Intel Xeon).", "LAK Fermi sheets at 295 K, with their orbits in a magnetic field, in our DFT code (2 atoms): 101 s on 16 vCPUs (AMD EPYC).", "HSE06 Fermi sheets at 295 K, with their orbits in a magnetic field, in our DFT code (2 atoms): 159 s on 16 vCPUs (Intel Xeon).", "r²SCAN with spin–orbit coupling Fermi sheets at 295 K, with their orbits in a magnetic field, in our DFT code (2 atoms): 83 s on 16 vCPUs (AMD EPYC).", "r²SCAN phonons and their Hall coefficient, in our DFT code (2 atoms): 253 s on 32 vCPUs (AMD EPYC 9755).", "PBEsol relaxation of the crystal, with a search for lower electronic states, in our DFT code (2 atoms): 17 s on 32 vCPUs (AMD EPYC 9755).", "PBEsol phonons and their Hall coefficient, in our DFT code (2 atoms): 209 s on 32 vCPUs (Intel Xeon).", "RPBE relaxation of the crystal, with a search for lower electronic states, in our DFT code (2 atoms): 18 s on 32 vCPUs (AMD EPYC 9755).", "RPBE phonons and their Hall coefficient, in our DFT code (2 atoms): 193 s on 32 vCPUs (AMD EPYC)."]}